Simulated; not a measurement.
{"formula": "Pt3ZnSi5", "space_group": "C2/c", "property": "Bader charges", "method": {"name": "r²SCAN, with Bader's analysis of the density", "program": "our DFT code", "known_error": "In our tests on over 100 crystals, our DFT code's and VASP's mean charges of an element differed by 0.01 e in the median, and by about 0.3 e at most, in perchlorates, where our DFT code's match a calculation with all the electrons."}, "notes": ["Sites are numbered by element in the order of the structure's list, and are given only where an element's atoms differ by 0.05 e or more.", "A Bader charge is not an oxidation state: in a salt it's usually smaller, and in an alloy it also counts how the atoms share the space.", "Our own script averages the atoms' charges, and gives any maximum of the density on a bond between two like atoms of a non-metal or metalloid to those atoms.", "Electrons between the atoms, as in an electride, count as an atom's unless the density has a maximum there.", "The values leave out spin–orbit coupling."], "values": {"mean_charges_e": {"Pt": -1.83, "Zn": 0.64, "Si": 0.97}, "charges_of_unlike_sites_e": {"Pt1": -1.72, "Pt2": -1.89, "Si1": 0.85, "Si2": 1.06, "Si3": 0.95}, "mean_basin_volumes_Å3": {"Pt": 23.1, "Zn": 11.8, "Si": 12.5}}, "structure": {"cell": {"a": 12.996, "b": 5.771, "c": 8.075, "beta": 108.58}, "sites": [["Pt", "4a", 0, 0, 0], ["Pt", "8f", 0.1737, 0.4852, 0.3376], ["Zn", "4e", 0, 0.7296, 0.25], ["Si", "4e", 0, 0.2495, 0.25], ["Si", "8f", 0.1623, 0.2525, 0.5876], ["Si", "8f", 0.1651, 0.2459, 0.0775]], "relaxed_in": "r²SCAN", "starting_structure": "a calculated one from the Alexandria database"}, "ground_state": {"method": "r²SCAN", "program": "our DFT code", "energy_above_hull_meV_per_atom": 0, "magnetic_order": "none"}, "run_times": {"this_property": ["Our DFT code, r²SCAN single point with Bader charges (18 atoms, 288 k-points): 25 s on 16 vCPUs (AMD EPYC)."]}}